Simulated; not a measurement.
{"formula": "Li3LaSe3", "space_group": "R-3", "property": "spin–orbit splittings at the band edges", "method": {"name": "r²SCAN with spin–orbit coupling", "program": "dft", "known_error": "In our tests on 11 semiconductors with no atom heavier than tellurium, r²SCAN's split-off energies were typically 5% under the measured ones (in Carrier and Wei, arXiv:cond-mat/0403409), while its gaps are usually too narrow, and its spin splittings have had only one test against measurement (Sakano et al., arXiv:1205.3005)."}, "notes": ["The bands, and so the gap, were made self-consistent with spin–orbit coupling, with no atom moved.", "The crystal has an inversion, which with time reversal keeps every level twofold, so no band's spins are split.", "Coordinates of k are in the reciprocal axes of the conventional cell.", "The remaining notes are on the crystal's structure and ground state.", "The gap in r²SCAN is typically 20 to 30% too narrow, by our tests."], "caution": "Some of these results are doubtful; see the notes after them.", "structure": {"cell": {"a": 7.471, "c": 20.974}, "sites": [["Li", "18f", 0.0087, 0.3111, 0.1234], ["La", "6c", 0, 0, 0.3337], ["Se", "18f", 0.0034, 0.3592, 0.9139]], "relaxed_in": "r²SCAN", "starting_structure": "a calculated one from the Alexandria database"}, "values": {"r²SCAN_gap_without_the_coupling_eV": 3.03, "r²SCAN_gap_with_the_coupling_eV": 2.93, "valence_top_at": "Γ", "conduction_bottom_at": "zone-boundary point k = (0.5, 0, 0.5)", "valence_spin_splitting_meV": 0, "valence_spin_splitting_coefficient_α_eV_Å": 0, "conduction_spin_splitting_meV": 0, "conduction_spin_splitting_coefficient_α_eV_Å": 0}, "ground_state": {"method": "r²SCAN", "program": "dft", "energy_above_hull_meV_per_atom": 26, "magnetic_order": "none"}, "notes_on_the_results": {"notes": ["Without the coupling, the valence edge at Γ has three levels within 55 meV. With it, the second pair of levels there lies 44 meV lower than the first, and the third 348 meV lower. The closest fit to one threefold level has a split-off energy of 323 meV. That doesn't count as a value, since without the coupling another level lies only 248 meV beyond them, and may be among those pairs.", "Without the coupling, the conduction edge isn't a threefold level that lies clear of the other bands, so it gets no split-off energy."]}, "run_times": {"this_property": ["r²SCAN+SOC single point with band energies (14 atoms, 3×3×3 k-mesh, with a search for the band edges over many further k-points): 8 s on 16 vCPUs (Intel Xeon)."]}}